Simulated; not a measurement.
{"formula": "KSn(C2O4)F", "space_group": "P2_1/c", "property": "relaxed structure and formation energy", "method": {"name": "r²SCAN+rVV10", "program": "dft", "known_error": "On layered crystals in our tests, it missed measured formation enthalpies by 0.08 eV per atom and volumes by 1.9% on average. Its competing phases and elements may have used any of our builds. Put on one zero, their energies agreed within 0.13 meV per atom in nine of ten, but about one magnetic run in fifty ended in another state."}, "notes": ["A learned potential took the relaxation's first steps, and DFT finished it. No distortion of lower symmetry was looked for, except any that an order of spins or orbitals brings, so the crystal may be unstable against one.", "The values with spin–orbit coupling rest on a further run, with no atom moved. All the others leave it out.", "The hull is built from a list of measured and predicted phases of these elements, in the same method. Most of those were relaxed by a learned potential and then loosely by DFT, which in a few left the potential's cell as it was.", "A label such as C1 counts that element's sites, in the structure's order.", "Our list of phases has no other structure of this formula, so none was compared.", "The gap in r²SCAN+rVV10 is typically 20 to 30% too narrow, by our tests."], "structure": {"cell": {"a": 7.683, "b": 9.52, "c": 7.6, "beta": 112.05}, "sites": [["K", "4e", 0.1159, 0.3218, 0.416], ["Sn", "4e", 0.3512, 0.6839, 0.4534], ["C", "4e", 0.256, 0.517, 0.0513], ["C", "4e", 0.2929, 0.502, 0.8649], ["O", "4e", 0.2307, 0.0873, 0.6334], ["O", "4e", 0.2572, 0.6448, 0.1071], ["O", "4e", 0.3248, 0.1139, 0.3125], ["O", "4e", 0.2877, 0.6188, 0.7782], ["F", "4e", 0.0764, 0.627, 0.3664]], "relaxed_in": "r²SCAN+rVV10", "before_relaxation": {"source": "a measured one from the Crystallography Open Database", "space_group": "P2_1/c", "cell": {"a": 8.069, "b": 9.54, "c": 7.724, "beta": 111.6}, "sites": [["K", "4e", 0.1021, 0.3217, 0.4068], ["Sn", "4e", 0.3641, 0.6872, 0.4921], ["C", "4e", 0.2617, 0.514, 0.0653], ["C", "4e", 0.2884, 0.5046, 0.8763], ["O", "4e", 0.2184, 0.09, 0.6296], ["O", "4e", 0.2898, 0.636, 0.1399], ["O", "4e", 0.2907, 0.1084, 0.3044], ["O", "4e", 0.3055, 0.6245, 0.8074], ["F", "4e", 0.1033, 0.6382, 0.3982]]}}, "values": {"formation_energy_eV_per_atom": -1.678, "energy_above_hull_meV_per_atom": 126, "cohesive_energy_eV_per_atom": 5.24, "band_gap_eV": 2.82, "gap_is_direct": false, "least_direct_gap_eV": 2.93, "density_g_per_cm3": 3.41, "volume_Å3_per_atom": 14.31, "magnetic_order": "none", "formation_energy_with_spin_orbit_eV_per_atom": -1.675, "band_gap_with_spin_orbit_eV": 2.82, "least_direct_gap_with_spin_orbit_eV": 2.92, "dimensions_of_bonding": 2, "is_polar": false, "nearest_neighbours_Å": {"C–O": 1.23, "Sn–F": 2.03, "K–F": 2.64}, "neighbours": {"K": "3 F (1 at 2.64, 1 at 2.80 and 1 at 2.93 Å) and 5 O at 2.72 to 2.95 Å [1 more O at 3.27 Å]", "Sn": "1 F at 2.03 Å and 4 O at 2.25 to 2.76 Å [1 more O at 3.12 Å]", "C1 and C2": "2 O at 1.23 to 1.29 Å (125 to 126° apart) and 1 C at 1.55 Å", "O1 and O3": "1 C at 1.23 Å and 2 K at 2.72 to 2.90 Å", "O2": "1 C at 1.29 Å and 2 Sn at 2.28 and 2.48 Å", "O4": "1 C at 1.29 Å, 2 Sn at 2.25 and 2.76 Å and 1 K at 2.95 Å", "F": "1 Sn at 2.03 Å and 3 K (1 at 2.64, 1 at 2.80 and 1 at 2.93 Å)"}, "shortest_distances_of_other_pairs_Å": {"Sn–C": 3.06, "K–Sn": 3.83}, "lowest_mixture_of_other_formulas": [{"formula": "K2C2O5", "space_group": "P2_1", "share_of_atoms": 0.333, "formation_energy_eV_per_atom": -1.807, "structure_is_from": "our own calculations"}, {"formula": "SnO2", "space_group": "P4_2/mnm", "share_of_atoms": 0.278, "formation_energy_eV_per_atom": -1.953, "structure_is_from": "the Materials Project"}, {"formula": "K2SnF6", "space_group": "P-3m1", "share_of_atoms": 0.167, "formation_energy_eV_per_atom": -3.036, "structure_is_from": "the Materials Project"}, {"formula": "CO2", "space_group": "Pa-3", "share_of_atoms": 0.111, "formation_energy_eV_per_atom": -1.384, "structure_is_from": "the Materials Project"}, {"formula": "C", "share_of_atoms": 0.111}], "energy_above_that_mixture_meV_per_atom": 126}, "measured": ["Measured at an unlisted temperature: a = 8.069 Å, b = 9.540 Å, c = 7.724 Å and β = 111.60° (Salami et al., Acta Crystallographica E, 2001; COD 2200373). The relaxed volume is 6.8% smaller. In the measured cell, the relaxed fractional coordinates put the farthest atom 0.30 Å from its measured place.", "Measured: volume 15.36 Å³/atom (273 K, diffraction)."], "notes_on_the_results": {"notes": ["Its volume ends 7% smaller than in the measured structure from which it began. The calculation leaves out thermal and zero-point expansion.", "Through its 4 O and 1 F, Sn shares edges with 2 Sn. That count leaves out K and C.", "The strongest bonds, judged by their lengths, form layers, and the shortest contact between those is O–O at 3.05 Å.", "The formation energy is relative to bcc K, grey Sn, graphite, O₂ molecules and F₂ molecules.", "The relaxed crystal is itself among the listed phases, and the Materials Project or the COD lists a sample in its space group.", "No moments survive from a start with parallel spins.", "The band gap is indirect, from Γ to a point near k = (0.53, 0, −0.45). The least direct gap lies at a point near k = (0.33, 0, −0.2). Here k is in the reciprocal axes of the conventional cell."]}, "run_times": {"relaxation_and_ground_state": ["The learned potential PET-MAD, first guess at the structure, which DFT may not use (36 atoms): 23 s on 4 vCPUs (AMD EPYC).", "r²SCAN+rVV10 single point, 3 runs (36 atoms): from 9 s (12 k-points) to 98 s (20 k-points, spin-polarised) on 4 vCPUs, summing to 2.3 min.", "r²SCAN+rVV10 relaxation (36 atoms, 20 k-points, 11 steps): 50 s on 4 vCPUs (Intel Xeon 6975P-C).", "r²SCAN+rVV10 single point with band energies, 3 runs (36 atoms, 20 k-points): from 30 s (bands at 37 k-points) to 43 s (bands at 20 k-points) on 4 vCPUs, summing to 1.9 min.", "r²SCAN+rVV10+SOC single point with band energies (36 atoms, 12 k-points, bands at 16 k-points): 23 s on 16 vCPUs (AMD EPYC).", "Together these used 28 vCPU-minutes."]}}